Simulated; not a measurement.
{"formula": "SrScRuO6", "space_group": "P312", "property": "optical response and colour of a metal", "method": {"name": "r²SCAN", "program": "dft", "known_error": "In our tests on 21 metals, its reflectance near 633 nm missed the measured one by 4 percentage points in the median, but by 19 to 28 in copper, TiN and AuAl₂, and in an earlier test by 38 in VN."}, "notes": ["The spectrum is that of independent particles, without local fields or spin–orbit coupling. The free electrons' damping isn't calculated, but taken as 0.1 eV. The transitions between bands are smeared by 0.1 eV, and their lifetimes, which would smooth peaks and dips, are left out.", "A reflectance is a flat surface's at normal incidence, and the colour is that of its mirror reflection in daylight. They and ε are means over polarisations. The film is free-standing and has that mean ε, and the sunlight is AM1.5G. The sphere is far smaller than the wavelength, and a value for a range is a mean over photon energy. The dip is the lowest clear local minimum from 390 to 750 nm, and its place is only rough.", "These are the figures of the magnetic order that is given, and can change much with that order. The plasma energy and colour can be far off if the moments are false.", "The lowest plasmon is taken as the first energy at which ε₁ rises through zero with an ε₂ under 2, or under 5 if that zero is sharp. The strongest peak of energy loss can lie far higher. Over 8 eV ε₁ often grazes zero, so the plasmon can be many eV wide, and another zero could have counted. Its energy hasn't been tested against measurement.", "The remaining notes are on the crystal's structure and ground state.", "Without a U, r²SCAN can turn an insulating oxide or halide with moments into a metal.", "r²SCAN can give a metal moments that are too large, or that the real one lacks, and can choose the wrong order."], "caution": "The crystal's structure or ground state is in some doubt; see the notes after the results.", "values": {"unscreened_plasma_energy_of_free_electrons_eV": 0.28, "polarisation_of_plasmon_and_onset": "along c", "lowest_plasmon_eV": 8.52, "interband_onset_eV": null, "reflectance_percent": {"450 nm": 35, "550 nm": 34, "633 nm": 34, "650 nm": 34}, "permittivity_at_633_nm": {"ε1": 6.4, "ε2": 9.0}, "dip_in_reflectance": {"wavelength_nm": 500, "reflectance_percent": 30}, "interband_ε2": {"0.5 eV": 12, "0.75 eV": 0.4, "1 eV": 0.06, "1.25 eV": 1.9, "1.5 eV": 4.5, "2 eV": 9.0, "3 eV": 3.3, "5 eV": 0.14}, "colour_CIELAB": {"L*": 64, "a*": 2, "b*": 0, "C*": 2}, "sunlight_absorbed_by_an_opaque_piece_percent": 70, "daylight_through_a_10_nm_film_percent": 47, "width_of_hyperbolic_range_eV": 0.19, "absorption_of_a_small_sphere_in_water_um2_per_um3": {"400 to 700 nm": 26, "700 to 1350 nm": 2.6}, "mean_interband_ε2_from_800_to_2500_nm": 2.6}, "structure": {"cell": {"a": 5.277, "c": 5.287}, "sites": [["Sr", "1a", 0, 0, 0], ["Sc", "1d", "1/3", "2/3", 0.5], ["Ru", "1f", "2/3", "1/3", 0.5], ["O", "6l", 0.3872, 0.0284, 0.7025]], "relaxed_in": "r²SCAN", "starting_structure": "a calculated one from the Alexandria database"}, "ground_state": {"method": "r²SCAN", "program": "dft", "energy_above_hull_meV_per_atom": 155, "magnetic_order": "ferromagnetic", "kind_of_order_is_decided_in_this_method": false}, "notes_on_the_results": {"notes": ["The free electrons' plasma energy is 0.28 eV (0.2 across c and 0.3 along c). The plasmon is given for light polarised along c, where the crystal conducts best. That polarisation's ε₁ first rises through zero at 0.46 eV, but with an ε₂ of 3.1 that is too damped to count as a plasmon. With such a loss a zero counts only if its width is under a fifth of its energy, and this one's width is 0.18 eV, which depends on the assumed damping. The lowest zero that is sharp, or has little loss, is the plasmon at 8.52 eV. By axis, the lowest plasmons are: 0.80 eV across c and none under 8 eV (a zero at 0.46 eV is too damped) along c.", "Up to 8 eV, the mean ε₂ of the transitions between bands has local peaks of 9.0 at 2.0 eV, 2.2 at 3.8 eV and 5.7 at 6.2 eV. For light polarised along c, the ε₂ of the transitions between bands is already over 1 at 0.3 eV, the lowest energy that is looked at, so no onset is given. But it falls under 1 higher up. Counting only energies below 5 eV, it stays there longest from 0.56 eV, and that stretch ends at 1.19 eV. A clear window, in which it stays under 1 just above the plasmon, is looked for only where the plasmon lies under 5 eV.", "At 633 nm, depending on the polarisation, it reflects 35% across c and 33% along c, a contrast of 2 points.", "Between 0.5 and 5 eV, a small sphere of it in water absorbs with its most prominent peak at 0.74 eV, where its cross-section for each volume is 51 μm² per μm³ and ε is −3.1 + 0.83i for the polarisation that absorbs most. The sphere's plasmon needs ε₁ near −3.5 and a small ε₂.", "From 0.61 eV to 0.80 eV the crystal is hyperbolic: ε₁ is negative for one polarisation and positive for another, and in both larger in size than ε₂. The loss matters least at 0.76 eV, where ε is −2.0 + 0.40i across c and 5.7 + 0.04i along c. Its lower end is set by the negative ε₁, and just beyond it ε is −9.8 + 9.8i across c. Its upper end is set by the negative ε₁, and just beyond it ε is 0.17 + 0.08i across c.", "The remaining notes are on the crystal's structure and ground state.", "The magnetic order is undecided, since the lowest states are too close to rank with confidence.", "The Ru ions lie on a symmetry axis and, by a rough count from the net moment, may have their d level partly filled. Uniform strains that split it led to no clearly lower state, but no run started from a Jahn–Teller distortion that alternates from ion to ion. So r²SCAN could have missed a gap that needs such a distortion, or an order of the orbitals or charges.", "The ground state leaves out spin–orbit coupling, which is strong on Ru, and can change or remove the moments, and with them the order and any gap."]}, "run_times": {"this_property": ["r²SCAN single point with independent-particle optics (9 atoms, 1,536 k-points, 92 bands, k·p interpolation between the k-points, spin-polarised): 64 s on 16 vCPUs (AMD EPYC)."]}}